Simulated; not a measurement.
{"formula": "Li3PS4", "space_group": "Pmn2_1", "property": "band gap", "method": {"name": "HSE06, without phonons or spin–orbit coupling, but for the values that name the coupling", "program": "dft", "known_error": "In our tests on 150 semiconductors to which it gave 1 to 4 eV, HSE06 missed the measured gap by 0.3 eV on average, and was up to about 1 eV too narrow in ionic ones."}, "notes": ["Coordinates of k are in the reciprocal axes of the conventional cell."], "structure": {"cell": {"a": 7.732, "b": 6.578, "c": 6.188}, "sites": [["Li", "2a", 0, 0.1467, 0], ["Li", "4b", 0.2435, 0.3162, 0.4904], ["P", "2a", 0, 0.8181, 0.4898], ["S", "2a", 0, 0.1117, 0.6001], ["S", "2a", 0, 0.8096, 0.1583], ["S", "4b", 0.2177, 0.6727, 0.5993]], "relaxed_in": "r²SCAN", "starting_structure": "a calculated one from the Materials Cloud three-dimensional crystals database, as copied in the data set Massive Atomic Diversity"}, "values": {"band_gap_eV": 3.93, "gap_type": "direct", "valence_top_at": "zone-boundary point k = (0, 0.5, 0)", "conduction_bottom_at": "zone-boundary point k = (0, 0.5, 0)", "least_direct_gap_eV": 3.93, "band_gap_with_spin_orbit_eV": 3.93}, "ground_state": {"method": "r²SCAN", "program": "dft", "energy_above_hull_meV_per_atom": 0, "band_gap_eV": 3.17, "magnetic_order": "none"}, "notes_on_the_results": {"notes": ["Spin–orbit coupling doesn't change the gap in r²SCAN on this structure, and so is taken not to change HSE06's."]}, "run_times": {"this_property": ["HSE06 single point with band energies (16 atoms, 3×3×3 k-mesh, bands at 10 k-points): 15 s on 16 vCPUs (AMD EPYC).", "r²SCAN+SOC single point with band energies (16 atoms, 36 k-points, with a search for the band edges over many further k-points): 42 s on 16 vCPUs (AMD EPYC).", "Together these used 15 vCPU-minutes.", "Of these, the runs added for a study of the band edges with spin–orbit coupling (methods run: r²SCAN+SOC) used 11 vCPU-minutes.", "A calculation may also rest on runs that weren't added for it."]}}